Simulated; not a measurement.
{"formula": "KNaCdTe2", "space_group": "I-4m2", "property": "refractive index and optical absorption", "method": {"name": "r²SCAN+rVV10 by independent particles, moved to HSE06's gap, without excitons, local fields, phonons or spin–orbit coupling", "program": "dft", "known_error": "In our tests on 54 crystals with direct gaps over 1.2 eV, it missed the refractive index measured below the gap by 3% on average, while Abbe numbers were about a quarter too high, and absorption near the edge was often only half the measured."}, "notes": ["If p, d or f levels of Te form a band edge, spin–orbit coupling mixes them, which can shrink the spread between polarisations.", "The onsets share the error of HSE06's gap. In our tests on 150 semiconductors to which it gave 1 to 4 eV, HSE06 missed the measured gap by 0.3 eV on average, and was up to about 1 eV too narrow in ionic ones.", "The remaining notes are on the crystal's structure and ground state.", "The gap in r²SCAN+rVV10 is typically 20 to 30% too narrow, by our tests.", "With spin–orbit coupling a gap in r²SCAN+rVV10 is usually too narrow, so it needn't be nearer the real one than the gap without."], "caution": "Some of these results are doubtful; see the notes after them.", "values": {"refractive_index_at_long_wavelengths": 2.44, "electronic_permittivity": 5.93, "refractive_index_at_589_nm": 2.79, "refractive_index_at_589_nm_by_polarisation": {"across c": 2.72, "along c": 2.93}, "birefringence_at_long_wavelengths": 0.128, "birefringence_at_589_nm": 0.213, "abbe_number": null, "onset_of_direct_absorption_at_1_per_μm_eV": 1.86, "onset_above_band_gap_eV": 0.08, "onset_of_direct_absorption_at_10_per_μm_eV": 2.81, "direct_absorption_at_589_nm_per_μm": 2.1, "efficiency_of_an_ideal_solar_cell_0.5_μm_thick_by_direct_absorption_percent": 23.8}, "structure": {"cell": {"a": 4.661, "c": 15.194}, "sites": [["K", "2a", 0, 0, 0], ["Na", "2c", 0, 0.5, 0.25], ["Cd", "2d", 0, 0.5, 0.75], ["Te", "4e", 0, 0, 0.368]], "relaxed_in": "r²SCAN+rVV10", "starting_structure": "a calculated one from the Alexandria database"}, "ground_state": {"method": "r²SCAN+rVV10", "program": "dft", "energy_above_hull_meV_per_atom": 46, "magnetic_order": "none"}, "notes_on_the_results": {"notes": ["Every transition is moved up by 0.31 eV, which makes the least direct gap 1.79 eV, as in HSE06. That is also its band gap, to within 0.02 eV.", "The transition across r²SCAN+rVV10's least direct gap, at Γ, is allowed: its Kane energy 2|p|²/m is 3.07 eV, as a mean over polarisations (0.00 across c and 9.2 along c).", "Some polarisation reaches 1 per μm at 1.80 eV, and at 2.18 eV all of them do, a spread of 0.38 eV. By axis, it is first reached at 2.18 eV across c and 1.80 eV along c.", "Up to 9 eV, the mean ε₂, smoothed by 0.1 eV, has peaks of 7.1 at 3.6 eV and 10 at 5.1 eV.", "Light of 589 nm lies above the direct gap, so the index there is the real part of a complex one, which we haven't tested and which can change fast with the wavelength. The mean index rises by 0.1830 from 656 to 486 nm, for an Abbe number of 9.8, which doesn't count, since the crystal absorbs at or near those wavelengths.", "Sunlight (AM1.5G) offers 20.1 mA/cm² above the band gap of 1.78 eV, of which a film 500 nm thick on a mirror, with no reflection at its front, absorbs 17.5. With only the radiative loss of a perfect absorber with that gap, a film's efficiency would be 23.8%.", "Spin–orbit coupling, which is left out, narrows the least direct gap by 0.17 eV, and may move the onsets by as much. The absorption at 589 nm could then be much stronger.", "The remaining notes are on the crystal's structure and ground state.", "The crystal lies 46 meV per atom above another structure of this formula, one from our own calculations in space group P2/m."]}, "run_times": {"this_property": ["HSE06 single point with band energies (5 atoms, 147 k-points, bands at 5 k-points): 35 s on 16 vCPUs (Intel Xeon).", "r²SCAN+rVV10 single point with independent-particle optics (5 atoms, 100 k-points, 50-point k-mesh for the optics, 65 bands, k·p interpolation between the k-points): 41 s on 4 vCPUs (Intel Xeon).", "r²SCAN+rVV10 single point with independent-particle optics (5 atoms, 100 k-points, 1 k-point for the optics, 9 empty bands): 26 s on 4 vCPUs (Intel Xeon).", "Together these used 14 vCPU-minutes."]}}